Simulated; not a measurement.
{"material": "BaHf₀.₇₅Ge₀.₂₅O₃/LaAl₀.₅Y₀.₅O₃ on BaHf₀.₇₅Ge₀.₂₅O₃(001)", "family": "junctions of perovskite oxides", "design": {"substrate": "BaHf0.75Ge0.25O3", "face": "001", "first": "BaHf0.75Ge0.25O3", "second": "LaAl0.5Y0.5O3"}, "junction": "BaHf₀.₇₅Ge₀.₂₅O₃/LaAl₀.₅Y₀.₅O₃ on BaHf₀.₇₅Ge₀.₂₅O₃(001)", "structure": "perovskite", "substrate": "BaHf₀.₇₅Ge₀.₂₅O₃", "face": "(001)", "method": {"program": "dft", "version": "0.2.0 for most permittivities and relaxations of superlattices", "settings": "PAW at 520 eV. Each layer is relaxed in r²SCAN as a strained bulk crystal. Its band edges are those of a dielectric-dependent hybrid, which is PBE0 with its share of exact exchange set once to the inverse of the layer's electronic permittivity in r²SCAN. r²SCAN adds the shifts from a finer k-mesh and from spin–orbit coupling. The potentials at the atoms of an r²SCAN superlattice line up the two layers, whose middles are held while the interfaces relax, and the barriers are the mean of its two interfaces'."}, "check_against_measurements": {"summary": "The barrier for holes was compared with five measured junctions (Schafranek et al., 2011; Treske et al., 2015; Baniecki et al., 2017; Kim et al., 2019; Hoffmann et al., 2026), which are too few for a verdict. Two of the five are photoemission values that their authors think 0.3 and 0.4 eV too small, and two more junctions were left out since laboratories disagree. Its mean error was 0.58 eV in a value, more than the measured values' mean size of 0.34 eV, and 0.43 eV in a change between two junctions, which beats predicting no change (0.73 eV) only through one of the five. Two barriers calculated as 1.1 eV were measured as 0.16 and 0.30 eV, and one calculated as −0.54 eV as 0.15 eV. HSE06, which hadn't been chosen beforehand, did better on the same five, with 0.37 eV in a value and 0.16 eV in a change. The barrier for electrons did worse than predicting no change, with a mean error of 1.2 eV on six junctions, whose values were derived from valence offsets and gaps, or from tunnelling fits that their authors call underestimates (Kim et al., 2017 and 2019; Cho et al., 2021). Alloys and the gaps are unchecked.", "properties": {"barrier for holes": {"bar": "missed, with too few cases, an error in a change of 0.43 eV, against a bar of 0.35 and 0.73 for predicting no change, and an error in a value of 0.58 eV, against a bar of 0.17", "least_change_taken_as_resolved": "0.75 eV"}}, "failed": {"barrier for electrons": "an error in a change of 0.83 eV, against a bar of 0.13 and 0.27 for predicting no change"}}, "warnings": "An alloy is one small ordered cell, the interfaces are undoped, and the atoms don't vibrate. Whether a layer could be grown, or would relax its strain, separate or take another structure, is untested. Each bulk layer keeps a centre of inversion, so a ferroelectric is calculated unpolarised. The superlattice's free planes can polarise. In five junctions with a titanate, barring their moves in the plane changed the r²SCAN line-up by up to 0.05 eV. Relaxed in the DFT code's r²SCAN, eleven alloys' lattice constants lay from 0.1% below to 0.8% above the interpolated ones, so an alloy's strains can be out by that much. Two B cations in equal amounts are in rock-salt order, whose gap may be far from a random alloy's. The layers share an AO plane at one interface and a BO₂ plane at the other, and the barriers are the mean of the two. Those planes leave no charge even where the cations' valences differ, so any electron gas is left out.", "definitions": "The barrier for electrons is the second layer's conduction edge less the first's, and that for holes is the first's valence edge less the second's. Of the four methods, the last is the result, and the only one that the check against measurements speaks of. The substrate only sets the lattice in the plane. Strain is positive under tension, against a lattice that in an alloy is interpolated linearly between calculated ones.", "barriers_from_the_first_layer_into_the_second_eV": {"r²SCAN": {"electrons": 0.849, "holes": -0.369}, "HSE06": {"electrons": 1.023, "holes": -0.386}, "dielectric-dependent hybrid": {"electrons": 1.056, "holes": -0.373}, "that hybrid with spin–orbit coupling": {"electrons": 1.064, "holes": -0.373}}, "calculated_alignment": "staggered (type II)", "layers": [{"material": "BaHf₀.₇₅Ge₀.₂₅O₃", "is_an_ordered_model_of_an_alloy": true, "strains_along_the_cell_vectors_in_the_plane_percent": [0.0, 0.0], "principal_strains_in_the_plane_percent": [0.0, 0.0], "strain_along_the_growth_percent": -0.13, "mean_bonds_A": {"Hf–O": 2.084, "Ge–O": 1.969}, "mean_B_O_B_angles_degrees": {"in the plane": 180.0, "across the plane": 180.0}, "electronic_permittivity_r2scan": 4.38, "share_of_exact_exchange": 0.228, "orbitals_of_the_edges_r2scan": {"valence": {"O 2p": 0.998}, "conduction": {"O 2s": 0.193, "O 2p": 0.172, "Hf 6s": 0.102, "Hf 5d": 0.122, "Ge 4s": 0.368, "Ba 5s": 0.01, "Ba 6s": 0.031}}, "gap_eV": {"r²SCAN": 4.268, "HSE06": 5.335, "dielectric-dependent hybrid": 5.854, "that hybrid with spin–orbit coupling": 5.848}, "structure_before_relaxing_A": {"symbols": ["O", "O", "O", "O", "O", "O", "O", "O", "O", "O", "O", "O", "Hf", "Hf", "Hf", "Ge", "Ba", "Ba", "Ba", "Ba"], "cell": [[5.816, 0.0, 0.0], [0.0, 5.816, 0.0], [0.0, 0.0, 8.225]], "positions": [[1.3086, 1.5994, -0.205627], [4.2166, 1.3086, 0.205627], [1.5994, 4.5074, -0.205627], [4.5074, 4.2166, 0.205627], [0.290798, 0.0, 2.05625], [2.617202, 2.908, 2.05625], [1.3086, 1.5994, 4.318127], [4.2166, 1.3086, 3.906873], [1.5994, 4.5074, 4.318127], [4.5074, 4.2166, 3.906873], [-0.290798, 0.0, 6.16875], [3.198798, 2.908, 6.16875], [0.0, 0.0, 0.0], [2.908, 2.908, 0.0], [0.0, 0.0, 4.1125], [2.908, 2.908, 4.1125], [2.908, 0.0, 2.05625], [0.0, 2.908, 2.05625], [2.908, 0.0, 6.16875], [0.0, 2.908, 6.16875]]}, "structure_after_relaxing_A": {"symbols": ["O", "O", "O", "O", "O", "O", "O", "O", "O", "O", "O", "O", "Hf", "Hf", "Hf", "Ge", "Ba", "Ba", "Ba", "Ba"], "cell": [[5.816, 0.0, 0.0], [0.0, 5.816, 0.0], [0.000185, -3e-05, 8.214088]], "positions": [[1.45686, 1.45822, 8.214369], [4.357708, 1.456646, -0.000153], [1.458477, 4.359324, 8.214241], [4.359326, 4.357751, -0.000281], [-0.000468, 0.000182, 2.068685], [2.908569, 2.908399, 2.160634], [1.507496, 1.5079, 4.10662], [4.308219, 1.507428, 4.107358], [1.507966, 4.308543, 4.106731], [4.308689, 4.30807, 4.107468], [5.816653, -0.000212, 6.145403], [2.907616, 2.907571, 6.053455], [0.0, -0.0, 0.0], [2.908, 2.908, 0.0], [9.3e-05, -1.5e-05, 4.107044], [2.908093, 2.907985, 4.107044], [2.908135, -0.00027, 2.099953], [7e-06, 2.907819, 2.099922], [2.908051, 0.00024, 6.114135], [0.000178, 2.908151, 6.114167]]}}, {"material": "LaAl₀.₅Y₀.₅O₃", "is_an_ordered_model_of_an_alloy": true, "strains_along_the_cell_vectors_in_the_plane_percent": [2.36, 2.36], "principal_strains_in_the_plane_percent": [2.36, 2.36], "strain_along_the_growth_percent": -1.31, "mean_bonds_A": {"Al–O": 1.962, "Y–O": 2.246}, "mean_B_O_B_angles_degrees": {"in the plane": 151.2, "across the plane": 147.1}, "electronic_permittivity_r2scan": 4.35, "share_of_exact_exchange": 0.23, "orbitals_of_the_edges_r2scan": {"valence": {"O 2p": 0.948, "La 5p": 0.022, "La 5d": 0.017, "La 4f": 0.009}, "conduction": {"O 2s": 0.018, "O 2p": 0.04, "Al 3p": 0.011, "Y 4d": 0.21, "La 5d": 0.291, "La 4f": 0.427}}, "gap_eV": {"r²SCAN": 4.748, "HSE06": 5.972, "dielectric-dependent hybrid": 6.537, "that hybrid with spin–orbit coupling": 6.539}, "structure_before_relaxing_A": {"symbols": ["O", "O", "O", "O", "O", "O", "O", "O", "O", "O", "O", "O", "Al", "Y", "Y", "Al", "La", "La", "La", "La"], "cell": [[5.816, 0.0, 0.0], [0.0, 5.816, 0.0], [0.0, 0.0, 7.923407]], "positions": [[1.3086, 1.5994, -0.198099], [4.2166, 1.3086, 0.198099], [1.5994, 4.5074, -0.198099], [4.5074, 4.2166, 0.198099], [0.29078, 0.0, 1.980852], [2.61722, 2.908, 1.980852], [1.3086, 1.5994, 4.159803], [4.2166, 1.3086, 3.763605], [1.5994, 4.5074, 4.159803], [4.5074, 4.2166, 3.763605], [-0.29078, 0.0, 5.942555], [3.19878, 2.908, 5.942555], [0.0, 0.0, 0.0], [2.908, 2.908, 0.0], [0.0, 0.0, 3.961704], [2.908, 2.908, 3.961704], [2.908, 0.0, 1.980852], [0.0, 2.908, 1.980852], [2.908, 0.0, 5.942555], [0.0, 2.908, 5.942555]]}, "structure_after_relaxing_A": {"symbols": ["O", "O", "O", "O", "O", "O", "O", "O", "O", "O", "O", "O", "Al", "Y", "Y", "Al", "La", "La", "La", "La"], "cell": [[5.816, 0.0, 0.0], [0.0, 5.816, 0.0], [0.017045, 0.0, 7.929476]], "positions": [[1.11889, 1.61772, 7.521186], [4.241018, 1.121992, 0.387508], [1.592027, 4.694008, 7.541969], [4.714155, 4.19828, 0.408291], [0.560785, 0.170583, 1.821885], [2.355737, 3.078583, 2.142853], [1.341541, 1.786008, 4.352246], [4.018367, 1.29028, 3.556447], [1.814677, 4.52572, 4.373029], [4.491504, 4.029992, 3.577231], [5.27226, -0.170583, 6.107591], [3.477308, 2.737417, 5.786623], [0.0, 0.0, 0.0], [2.908, 2.908, 0.0], [0.008522, 0.0, 3.964738], [2.916522, 2.908, 3.964738], [2.95979, -0.229475, 1.9946], [-0.043267, 2.678525, 1.970138], [2.873255, 0.229475, 5.934876], [0.060312, 3.137475, 5.959338]]}}], "superlattice": {"thicknesses_A": {"BaHf₀.₇₅Ge₀.₂₅O₃": 22.6, "LaAl₀.₅Y₀.₅O₃": 25.8}, "atoms_held": [1, 3, 6, 8, 11, 14, 17, 20, 23, 26, 29, 31, 34, 36, 39, 42, 45, 48, 51, 53, 56, 59, 63, 66, 70, 73, 76, 79, 82, 85, 89, 92, 95, 98, 102, 105, 108, 111, 115, 118], "structure_before_relaxing_A": {"symbols": ["O", "O", "O", "O", "O", "O", "O", "O", "O", "O", "O", "O", "O", "O", "O", "O", "O", "O", "O", "O", "O", "O", "O", "O", "O", "O", "O", "O", "O", "O", "O", "O", "O", "Hf", "Hf", "Hf", "Hf", "Hf", "Hf", "Hf", "Hf", "Ge", "Ge", "Ge", "Ba", "Ba", "Ba", "Ba", "Ba", "Ba", "Ba", "Ba", "Ba", "Ba", "Ba", "O", "O", "O", "O", "O", "O", "O", "O", "O", "O", "O", "O", "O", "O", "O", "O", "O", "O", "O", "O", "O", "O", "O", "O", "O", "O", "O", "O", "O", "O", "O", "O", "O", "O", "O", "O", "O", "O", "O", "Al", "Al", "Al", "Y", "Y", "Y", "Y", "Y", "Y", "Y", "Al", "Al", "Al", "La", "La", "La", "La", "La", "La", "La", "La", "La", "La", "La", "La", "La"], "cell": [[5.816, 0.0, 0.0], [0.0, 5.816, 0.0], [0.055905, -8.2e-05, 48.359539]], "positions": [[1.456675, 1.45825, 0.000281], [1.45686, 1.45822, 8.214369], [1.457045, 1.45819, 16.428457], [4.357893, 1.456616, 8.213935], [4.358078, 1.456586, 16.428023], [1.458292, 4.359354, 0.000153], [1.458477, 4.359324, 8.214241], [1.458662, 4.359294, 16.428329], [4.359511, 4.357721, 8.213807], [4.359696, 4.357691, 16.427895], [5.815532, 0.000182, 2.068685], [5.815717, 0.000152, 10.282773], [5.815902, 0.000122, 18.496861], [2.908569, 2.908399, 2.160634], [2.908754, 2.908369, 10.374722], [2.908939, 2.908339, 18.58881], [1.507496, 1.5079, 4.10662], [1.507681, 1.50787, 12.320708], [1.507866, 1.50784, 20.534796], [4.308219, 1.507428, 4.107358], [4.308404, 1.507398, 12.321446], [4.308589, 1.507368, 20.535534], [1.507966, 4.308543, 4.106731], [1.508151, 4.308513, 12.320819], [1.508336, 4.308483, 20.534907], [4.308689, 4.30807, 4.107468], [4.308874, 4.30804, 12.321556], [4.309059, 4.30801, 20.535644], [5.816653, 5.815788, 6.145403], [5.816838, 5.815758, 14.359491], [2.907616, 2.907571, 6.053455], [2.907801, 2.907541, 14.267543], [2.907986, 2.907511, 22.481631], [-0.0, -0.0, -0.0], [5.816185, 5.81597, 8.214088], [5.81637, 5.81594, 16.428176], [2.908185, 2.90797, 8.214088], [2.90837, 2.90794, 16.428176], [5.816093, 5.815985, 4.107044], [5.816278, 5.815955, 12.321132], [5.816463, 5.815925, 20.53522], [2.908093, 2.907985, 4.107044], [2.908278, 2.907955, 12.321132], [2.908463, 2.907925, 20.53522], [2.908135, 5.81573, 2.099953], [2.90832, 5.8157, 10.314041], [2.908505, 5.81567, 18.528129], [5.816007, 2.907819, 2.099922], [5.816192, 2.907789, 10.31401], [5.816377, 2.907759, 18.528098], [2.908051, 0.00024, 6.114135], [2.908236, 0.00021, 14.328223], [5.816178, 2.908151, 6.114167], [5.816363, 2.908121, 14.328255], [5.816548, 2.908091, 22.542343], [1.106615, 1.617637, 24.162821], [1.12366, 1.617637, 32.092297], [1.140705, 1.617638, 40.021773], [4.245788, 1.12191, 24.958619], [4.262833, 1.12191, 32.888095], [4.279878, 1.12191, 40.817571], [4.241018, 1.121992, 0.387508], [1.579752, 4.693926, 24.183604], [1.596797, 4.693926, 32.11308], [1.613842, 4.693926, 40.042556], [4.718925, 4.198197, 24.979402], [4.73597, 4.198197, 32.908878], [4.753015, 4.198197, 40.838354], [4.714155, 4.19828, 0.408291], [0.565555, 0.1705, 26.392996], [0.5826, 0.1705, 34.322472], [0.599645, 0.1705, 42.251948], [2.360507, 3.078501, 26.713964], [2.377552, 3.078501, 34.64344], [2.394597, 3.078501, 42.572916], [1.346311, 1.785926, 28.923357], [1.363356, 1.785926, 36.852833], [1.380401, 1.785926, 44.782309], [4.023137, 1.290198, 28.127558], [4.040182, 1.290198, 36.057034], [4.057227, 1.290198, 43.98651], [1.819447, 4.525637, 28.94414], [1.836492, 4.525637, 36.873616], [1.853537, 4.525637, 44.803092], [4.496274, 4.029909, 28.148342], [4.513319, 4.029909, 36.077818], [4.530364, 4.029909, 44.007294], [5.259985, 5.645335, 22.749226], [5.27703, 5.645335, 30.678702], [5.294075, 5.645335, 38.608178], [5.31112, 5.645335, 46.537654], [3.482078, 2.737334, 30.357734], [3.499123, 2.737334, 38.28721], [3.516168, 2.737334, 46.216686], [5.82077, 5.815918, 24.571111], [5.837815, 5.815918, 32.500587], [5.85486, 5.815918, 40.430063], [2.91277, 2.907918, 24.571111], [2.929815, 2.907918, 32.500587], [2.94686, 2.907918, 40.430063], [2.908, 2.908, -0.0], [5.829292, 5.815918, 28.535849], [5.846337, 5.815918, 36.465325], [5.863382, 5.815918, 44.394801], [2.921292, 2.907918, 28.535849], [2.938337, 2.907918, 36.465325], [2.955382, 2.907918, 44.394801], [2.96456, 5.586442, 26.565711], [2.981605, 5.586442, 34.495187], [2.99865, 5.586442, 42.424663], [5.777503, 2.678442, 26.541249], [5.794548, 2.678443, 34.470725], [5.811593, 2.678442, 42.400201], [2.86098, 0.229392, 22.576511], [2.878025, 0.229392, 30.505987], [2.89507, 0.229392, 38.435463], [2.912115, 0.229392, 46.364939], [0.065082, 3.137392, 30.530449], [0.082127, 3.137392, 38.459925], [0.099172, 3.137393, 46.389401]]}, "structure_after_relaxing_A": {"symbols": ["O", "O", "O", "O", "O", "O", "O", "O", "O", "O", "O", "O", "O", "O", "O", "O", "O", "O", "O", "O", "O", "O", "O", "O", "O", "O", "O", "O", "O", "O", "O", "O", "O", "Hf", "Hf", "Hf", "Hf", "Hf", "Hf", "Hf", "Hf", "Ge", "Ge", "Ge", "Ba", "Ba", "Ba", "Ba", "Ba", "Ba", "Ba", "Ba", "Ba", "Ba", "Ba", "O", "O", "O", "O", "O", "O", "O", "O", "O", "O", "O", "O", "O", "O", "O", "O", "O", "O", "O", "O", "O", "O", "O", "O", "O", "O", "O", "O", "O", "O", "O", "O", "O", "O", "O", "O", "O", "O", "O", "Al", "Al", "Al", "Y", "Y", "Y", "Y", "Y", "Y", "Y", "Al", "Al", "Al", "La", "La", "La", "La", "La", "La", "La", "La", "La", "La", "La", "La", "La"], "cell": [[5.816, 0.0, 0.0], [0.0, 5.816, 0.0], [0.055905, -8.2e-05, 48.359539]], "positions": [[1.105107, 1.692766, -0.413557], [1.45686, 1.45822, 8.214369], [1.449616, 1.462904, 16.418335], [4.357893, 1.456616, 8.213935], [4.353022, 1.454308, 16.461313], [1.664055, 4.728121, -0.413547], [1.458477, 4.359324, 8.214241], [1.460199, 4.358222, 16.404063], [4.359511, 4.357721, 8.213807], [4.360916, 4.348353, 16.452019], [5.947245, 0.031971, 2.078132], [5.815717, 0.000152, 10.282773], [5.87348, -0.027465, 18.515174], [2.81605, 2.916503, 2.305619], [2.908754, 2.908369, 10.374722], [2.825776, 2.913486, 18.605473], [1.512444, 1.476674, 4.212959], [1.507681, 1.50787, 12.320708], [1.53588, 1.430554, 20.644803], [4.318202, 1.497107, 4.135587], [4.308404, 1.507398, 12.321446], [4.323492, 1.485957, 20.42699], [1.474248, 4.295428, 4.209858], [1.508151, 4.308513, 12.320819], [1.541158, 4.343115, 20.665595], [4.307746, 4.322864, 4.133494], [4.308874, 4.30804, 12.321556], [4.28363, 4.333366, 20.473363], [5.795417, 5.816888, 6.170314], [5.816838, 5.815758, 14.359491], [2.929353, 2.907382, 6.07942], [2.907801, 2.907541, 14.267543], [3.074118, 2.791256, 22.337676], [-0.065926, 0.022123, -0.00099], [5.816185, 5.81597, 8.214088], [5.818153, 5.812468, 16.448659], [2.908185, 2.90797, 8.214088], [2.901672, 2.907136, 16.413819], [5.822303, 5.80549, 4.145942], [5.816278, 5.815955, 12.321132], [5.800349, 5.822594, 20.589299], [2.882119, 2.899175, 4.168225], [2.908278, 2.907955, 12.321132], [2.95315, 2.926904, 20.50798], [2.902966, 5.808646, 2.214856], [2.90832, 5.8157, 10.314041], [2.900638, 5.816141, 18.540229], [5.796943, 2.882086, 2.218076], [5.816192, 2.907789, 10.31401], [5.823747, 2.906908, 18.537907], [2.911216, -0.003086, 6.146371], [2.908236, 0.00021, 14.328223], [5.806934, 2.90263, 6.146919], [5.816363, 2.908121, 14.328255], [5.854261, 2.961876, 22.556326], [1.245475, 1.527501, 24.331396], [1.12366, 1.617637, 32.092297], [1.14812, 1.616297, 39.99423], [4.30572, 1.138237, 24.808421], [4.262833, 1.12191, 32.888095], [4.286139, 1.130883, 40.794633], [4.013633, 1.053468, 0.125491], [1.705876, 4.755974, 24.190609], [1.596797, 4.693926, 32.11308], [1.61089, 4.687112, 40.019221], [4.750087, 4.248166, 24.878784], [4.73597, 4.198197, 32.908878], [4.744317, 4.206713, 40.818962], [4.813528, 4.017315, 0.137881], [0.536938, 0.101897, 26.405941], [0.5826, 0.1705, 34.322472], [0.615843, 0.173648, 42.183324], [2.380259, 3.122172, 26.68274], [2.377552, 3.078501, 34.64344], [2.382203, 3.077409, 42.536636], [1.343835, 1.808932, 28.884914], [1.363356, 1.785926, 36.852833], [1.37871, 1.77286, 44.72752], [4.023513, 1.308677, 28.074759], [4.040182, 1.290198, 36.057034], [4.066039, 1.303077, 43.942367], [1.827182, 4.538124, 28.941184], [1.836492, 4.525637, 36.873616], [1.838874, 4.520077, 44.736491], [4.509599, 4.029835, 28.130121], [4.513319, 4.029909, 36.077818], [4.52139, 4.027784, 43.950059], [5.47722, 5.804852, 22.615478], [5.273372, 5.646573, 30.674815], [5.294075, 5.645335, 38.608178], [5.295268, 5.644916, 46.364268], [3.486133, 2.732512, 30.3461], [3.499123, 2.737334, 38.28721], [3.476337, 2.754742, 46.183251], [5.912618, 5.816859, 24.556226], [5.837815, 5.815918, 32.500587], [5.858742, 5.819683, 40.396914], [2.932082, 2.901244, 24.551248], [2.929815, 2.907918, 32.500587], [2.944201, 2.909416, 40.40968], [2.921632, 2.970046, 0.035958], [5.82282, 5.826982, 28.524376], [5.846337, 5.815918, 36.465325], [5.880452, 5.80713, 44.282749], [2.93667, 2.92824, 28.515241], [2.938337, 2.907918, 36.465325], [2.934406, 2.929886, 44.35338], [2.960819, 5.621575, 26.494568], [2.981605, 5.586442, 34.495187], [3.007064, 5.588799, 42.383741], [5.812868, 2.708312, 26.512926], [5.794548, 2.678443, 34.470725], [5.807225, 2.682492, 42.357822], [2.93637, 0.132565, 22.573123], [2.874309, 0.232993, 30.493614], [2.89507, 0.229392, 38.435463], [2.916445, 0.299474, 46.292175], [0.071486, 3.146395, 30.517065], [0.082127, 3.137392, 38.459925], [0.047175, 3.12827, 46.305699]]}}, "run_times": ["r²SCAN relaxation of a strained layer in the DFT code, 4 runs (20 atoms): 48 to 68 s each on 16 vCPUs (AMD EPYC, Intel Xeon).", "r²SCAN bands and permittivity of a strained layer in the DFT code, 2 runs (20 atoms): 91 to 158 s each on 16 vCPUs (AMD EPYC, Intel Xeon).", "r²SCAN, HSE06, dielectric-dependent hybrid and spin–orbit levels of a strained layer in the DFT code, 2 runs (20 atoms): 145 to 276 s each on 16 vCPUs (AMD EPYC).", "r²SCAN relaxation of the superlattice (120 atoms): 405 s on 16 vCPUs (Intel Xeon)."]}